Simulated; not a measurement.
{"formula": "La2OsPtP2O2", "space_group": "P-4m2", "property": "relaxed structure and formation energy", "method": {"name": "r²SCAN", "program": "our DFT code", "known_error": "On compounds other than oxides and halides in our tests, it missed measured formation enthalpies by 0.06 eV per atom and volumes by 1.6% on average. Its competing phases and elements may have used any of our builds. Put on one zero, their energies agreed within 0.13 meV per atom in nine of ten, but about one magnetic run in fifty ended in another state."}, "notes": ["A learned potential took the relaxation's first steps, and DFT finished it. No distortion of lower symmetry was looked for, except any that an order of spins or orbitals brings, so the crystal may be unstable against one.", "The values with spin–orbit coupling rest on a further run, with no atom moved. All the others leave it out. In our tests on six compounds, our DFT code and VASP differed by 0.01 eV per atom on average in the coupling's effect on the formation energy.", "The hull is built from a list of measured and predicted phases of these elements, in the same method. Most of those were relaxed by a learned potential and then loosely by DFT, which in a few left the potential's cell as it was.", "In our tests the cohesive energies of 22 transition metals missed by 0.4 eV per atom on average, and a compound carries its elements' errors in proportion.", "The states at the Fermi level are averaged over about 0.1 eV.", "A label such as O1 counts that element's sites, in the structure's order.", "Our list of phases has no other structure of this formula, so none was compared."], "structure": {"cell": {"a": 4.014, "c": 8.709}, "sites": [["La", "2g", 0, 0.5, 0.3565], ["Os", "1a", 0, 0, 0], ["Pt", "1b", 0.5, 0.5, 0], ["P", "2g", 0, 0.5, 0.8511], ["O", "1c", 0.5, 0.5, 0.5], ["O", "1d", 0, 0, 0.5]], "relaxed_in": "r²SCAN", "before_relaxation": {"source": "a calculated one from the Open Quantum Materials Database", "space_group": "P-4m2", "cell": {"a": 4.027, "c": 8.617}, "sites": [["La", "2g", 0, 0.5, 0.356], ["Os", "1a", 0, 0, 0], ["Pt", "1b", 0.5, 0.5, 0], ["P", "2g", 0, 0.5, 0.848], ["O", "1c", 0.5, 0.5, 0.5], ["O", "1d", 0, 0, 0.5]]}}, "values": {"formation_energy_eV_per_atom": -2.09, "energy_above_hull_meV_per_atom": 40, "cohesive_energy_eV_per_atom": 6.35, "band_gap_eV": 0.0, "states_at_fermi_level_per_eV_per_atom": 0.28, "unenhanced_sommerfeld_coefficient_mJ_per_K2_per_mol_of_atoms": 0.65, "density_g_per_cm3": 8.96, "volume_Å3_per_atom": 17.54, "magnetic_order": "none", "formation_energy_with_spin_orbit_eV_per_atom": -2.078, "band_gap_with_spin_orbit_eV": 0.0, "states_at_fermi_level_with_spin_orbit_per_eV_per_atom": 0.3, "dimensions_of_bonding": 3, "is_polar": false, "nearest_neighbours_Å": {"La–O": 2.36, "Os–P": 2.39, "Pt–P": 2.39}, "neighbours": {"La": "4 O at 2.36 Å and 4 P at 3.37 Å", "Os": "4 P at 2.39 Å and 4 Pt at 2.84 Å [OsP₄ tetrahedron, angles 107 to 114°]", "Pt": "4 P at 2.39 Å and 4 Os at 2.84 Å [PtP₄ tetrahedron, angles 107 to 114°]", "P": "2 Os at 2.39 Å, 2 Pt at 2.39 Å and 4 La at 3.37 Å", "O1": "4 La at 2.36 Å", "O2": "4 La at 2.36 Å"}, "shortest_distances_of_other_pairs_Å": {"La–Os": 3.7, "La–Pt": 3.7, "La–La": 3.78}, "lowest_mixture_of_other_formulas": [{"formula": "LaOsPO", "space_group": "P4/nmm", "share_of_atoms": 0.5, "formation_energy_eV_per_atom": -2.088, "structure_is_by_analogy": true}, {"formula": "La2Pt4P3", "space_group": "I-4m2", "share_of_atoms": 0.237, "formation_energy_eV_per_atom": -1.27, "structure_is_by_analogy": true}, {"formula": "La2O3", "space_group": "P-3m1", "share_of_atoms": 0.132, "formation_energy_eV_per_atom": -3.683, "structure_is_from": "the Materials Project"}, {"formula": "La3O3(PO4)", "space_group": "C2/m", "share_of_atoms": 0.072, "formation_energy_eV_per_atom": -3.499, "structure_is_from": "the Materials Project"}, {"formula": "PtP2", "space_group": "Pa-3", "share_of_atoms": 0.059, "formation_energy_eV_per_atom": -0.794, "structure_is_from": "the Materials Project"}], "energy_above_that_mixture_meV_per_atom": 40}, "notes_on_the_results": {"notes": ["Through its 4 P and 4 O, La shares faces with 4 La, edges with 4 La, 2 Os and 2 Pt, and corners with 4 La, 4 Os and 4 Pt. Through its 4 P, Os shares edges with 4 La and 4 Pt, and corners with 8 La and 4 Os (Os–P–Os 114°). Through its 4 P, Pt shares edges with 4 La and 4 Os, and corners with 8 La and 4 Pt (Pt–P–Pt 114°).", "The formation energy is relative to double hcp La, hcp Os, fcc Pt, black P (measured enthalpies usually start from red P or else from white P, which lies higher) and O₂ molecules.", "No lower state came from starting with parallel or opposed spins."]}, "run_times": {"relaxation_and_ground_state": ["The learned potential PET-MAD, first guess at the structure, which DFT may not use (8 atoms): 10 s on 4 vCPUs (Intel Xeon).", "Our DFT code, r²SCAN single point, 10 runs: from 14 s (8 atoms, 216 k-points, light settings) to 74 s (16 atoms, 128 k-points, spin-polarised, light settings) on 4 vCPUs (Intel Xeon), summing to 5.0 min.", "Our DFT code, r²SCAN single point (16 atoms, 128 k-points, spin-polarised, light settings): 21 s on 16 vCPUs (Intel Xeon).", "Our DFT code, r²SCAN relaxation (8 atoms, 294 k-points, 8 steps): 34 s on 4 vCPUs (Intel Xeon).", "Our DFT code, r²SCAN single point with band energies (8 atoms, 294 k-points, bands at 160 k-points): 30 s on 4 vCPUs (Intel Xeon).", "Our DFT code, r²SCAN single point with density of states (8 atoms, 128 k-points, 1,024-point k-mesh for the density of states): 27 s on 4 vCPUs (Intel Xeon).", "Our DFT code, r²SCAN+SOC single point with density of states (8 atoms, 128 k-points, 1,024-point k-mesh for the density of states): 44 s on 16 vCPUs (Intel Xeon).", "Together these used 44 vCPU-minutes."]}}